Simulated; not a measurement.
{"formula": "Y3Co2Ge4", "space_group": "C2/m", "property": "phonon-limited electrical resistivity", "method": {"name": "An attempt at harmonic phonons and their coupling to each spin's electrons by linear response in PBEsol, without spin–orbit coupling", "program": "dft", "known_error": "It leaves out magnons and disorder of the spins, and in our tests it gave 0.24 to 0.79 times the measured resistivities of seven magnets that are ordered at 300 K, and Fe's current a polarisation of 21%, against 77% measured in a film (arXiv:2412.20531)."}, "notes": ["It's in PBEsol since we don't run r²SCAN's linear response on magnets.", "The remaining notes are on the crystal's structure and ground state.", "r²SCAN puts the magnetic metals Cr, Fe and Co too low in energy beside many of their compounds, so one that has been made can seem unstable, most of all where that element is among its competing phases.", "r²SCAN can give a metal moments that are too large, or that the real one lacks, and can choose the wrong order."], "structure": {"cell": {"a": 10.63, "b": 4.159, "c": 8.05, "beta": 107.89}, "sites": [["Y", "2a", 0, 0, 0], ["Y", "4i", 0.3753, 0, 0.3081], ["Co", "4i", 0.3111, 0, 0.6339], ["Ge", "4i", 0.098, 0, 0.4007], ["Ge", "4i", 0.29, 0, 0.9206]], "relaxed_in": "r²SCAN", "starting_structure": "a calculated one from the Materials Project"}, "values": {"resistivity_300K_microohm_cm": null}, "ground_state": {"method": "r²SCAN", "program": "dft", "energy_above_hull_meV_per_atom": 19, "magnetic_order": "antiferromagnetic"}, "notes_on_the_results": {"notes": ["No value is given. PBEsol loses its moments, so the response would be of another state than the ground state's. Either state may be the real one."]}, "run_times": {"this_property": ["PBEsol single point (18 atoms, 36 k-points, spin-polarised): 40 s on 4 vCPUs (Intel Xeon).", "PBEsol single point, 2 runs (18 atoms, 315 k-points): 38 s and 64 s (spin-polarised) on 16 vCPUs (Intel Xeon).", "PBEsol relaxation (18 atoms, 140 k-points, 7 steps): 42 s on 16 vCPUs (Intel Xeon).", "Together these used 41 vCPU-minutes."]}}